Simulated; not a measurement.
{"material": "amorphous Zr₅₁Al₂₈Si₂₁", "nominal_atomic_percent": {"Al": 28.0, "Si": 21.0, "Zr": 51.0}, "how_its_cells_were_made": "The learned potential PET-MAD-S 1.6 cooled 6 melts of about 100 atoms (starting temperature 2400 to 2800 K) at 26 to 31 K/ps, with its pressure corrected to DFT's, to 45% of their starting temperature, and then to 300 K in a few ps. VASP, in r²SCAN at one k-point, without spin, then relaxed each glass's atoms and volume at 0 K. So fast a quench leaves more disorder than a real glass has, and the composition may really crystallise or unmix.", "cell": "Number 1 of 6. One cell's values scatter about the glass's.", "atoms_in_the_cell": {"Al": 28, "Si": 21, "Zr": 51}, "structure": {"method": "A learned potential's quench, relaxed in r²SCAN by VASP.", "cubic_cell_side_angstrom": 12.419, "positions_angstrom": {"Al": [[1.62, 0.37, 6.57], [5.28, 9.24, 1.34], [11.92, 9.01, 4.39], [8.11, 4.49, 9.19], [11.27, 5.88, 11.63], [7.23, 9.79, 7.19], [9.48, 9.41, 3.37], [5.33, 12.03, 2.0], [1.78, 9.73, 3.06], [2.61, 5.07, 3.3], [10.0, 2.32, 1.41], [2.26, 10.1, 5.76], [0.24, 12.09, 9.43], [7.37, 7.23, 1.36], [2.4, 0.59, 11.03], [10.33, 4.89, 5.95], [7.03, 8.52, 3.48], [12.37, 1.08, 2.15], [1.4, 10.54, 11.47], [3.0, 12.27, 4.27], [9.81, 11.64, 12.33], [4.24, 0.6, 7.37], [9.56, 10.38, 8.09], [10.03, 10.83, 5.47], [9.22, 5.02, 1.58], [8.77, 0.91, 5.24], [4.67, 1.59, 0.24], [7.33, 5.95, 3.83]], "Si": [[4.79, 5.95, 7.48], [0.07, 8.21, 12.39], [5.42, 11.07, 8.86], [1.21, 5.38, 8.36], [6.19, 5.93, 9.46], [7.67, 1.96, 9.67], [1.37, 6.08, 12.31], [7.4, 0.8, 2.71], [1.63, 2.27, 0.64], [10.95, 8.07, 8.31], [4.18, 2.31, 2.6], [11.59, 2.38, 9.19], [7.09, 2.84, 6.02], [4.95, 10.8, 6.3], [5.6, 5.82, 0.22], [3.51, 3.12, 10.7], [8.54, 8.68, 11.64], [3.22, 8.68, 10.29], [2.74, 7.69, 4.63], [0.25, 4.82, 4.34], [3.3, 2.56, 6.15]], "Zr": [[0.19, 11.87, 4.36], [5.39, 3.3, 8.03], [11.22, 0.54, 6.98], [10.77, 5.38, 8.76], [10.42, 6.48, 3.74], [2.46, 12.12, 1.45], [7.71, 10.44, 1.29], [2.7, 7.86, 7.54], [5.9, 8.14, 11.36], [5.11, 4.14, 4.51], [0.81, 7.07, 2.5], [9.3, 8.05, 6.05], [6.51, 3.64, 1.67], [2.68, 5.15, 6.07], [12.31, 10.11, 7.22], [9.37, 2.74, 7.47], [0.25, 3.32, 6.74], [2.13, 2.16, 8.66], [4.72, 6.81, 2.7], [11.14, 2.47, 4.3], [3.5, 5.84, 10.08], [4.4, 9.92, 3.78], [5.5, 1.11, 4.74], [3.37, 4.37, 0.79], [9.8, 3.34, 11.13], [0.09, 6.9, 6.28], [11.92, 1.03, 11.83], [9.9, 12.25, 2.81], [8.47, 3.32, 3.78], [9.8, 0.29, 9.68], [7.64, 10.8, 10.29], [7.44, 5.51, 6.68], [10.91, 9.68, 10.61], [7.19, 0.32, 7.44], [5.28, 8.4, 8.62], [1.82, 2.45, 3.83], [7.64, 1.02, 12.32], [12.02, 10.37, 1.51], [6.1, 3.65, 11.16], [10.16, 7.77, 1.14], [2.76, 8.36, 0.52], [8.33, 7.75, 9.04], [12.24, 4.21, 1.56], [7.25, 10.99, 4.57], [5.46, 7.81, 5.64], [0.73, 7.57, 9.85], [5.1, 0.97, 9.96], [0.8, 3.96, 10.78], [4.56, 10.98, 11.64], [8.26, 5.93, 11.55], [2.75, 10.94, 8.67]]}}, "density": {"method": "The volume that VASP's r²SCAN gave after the learned potential's quench.", "known_error": "Against 31 measured amorphous metals it was 3% high on average, and its root-mean-square error in a change was 9%.", "g_per_cm3": 5.2}, "resistivity": {"method": "Calculated by the Kubo–Greenwood formula, in r²SCAN without spin, by our plane-wave PAW DFT code, at 500 eV on a shifted 3×3×3 mesh. The formula's delta function is broadened to a half-width of 0.1 eV at 1/e of its height. The conductivity is averaged over the axes. The structure is VASP's relaxed one, with no thermal motion, so the temperature enters only by the Fermi function. Spin–orbit coupling, localisation beyond the cell, and a real sample's impurities, voids and surfaces are left out.", "known_error": "It narrowly missed our bar on 93 measured amorphous metals with under 40% of Mn, Fe and Co. It was about 10% low on average, and the root-mean-square error of the logarithm was 26% (32% among films), against 53% for one constant. By a split made afterwards, the 71 that are based on transition metals give 21% against 28%, with 83% of clearly different pairs in the right order, where our bar is 85%. All ten that measure over 300 µΩ cm came out at 0.4 to 0.7 of that. Only one of the 93 held nitrogen, and none was a boride or phosphide of an early transition metal.", "at_300_k_microohm_cm": 220.0, "at_other_broadenings_microohm_cm": {"0.05 eV": 227.0, "0.2 eV": 208.0, "0.4 eV": 200.0}, "notes_on_the_results": {"cautions": ["The ten checked alloys that were calculated at over 200 µΩ cm came out at 0.5 to 1.4 of their measured values, and mostly too low."]}}, "density_of_states": {"method": "Our sums over the same levels, in r²SCAN without spin, by our plane-wave PAW DFT code, each broadened by exp(−x²/s²) with s = 0.15 eV, and counting both spins.", "known_error": "It wasn't checked against measurements. A measured Sommerfeld coefficient is larger than the bare one, by the electrons' coupling to vibrations and spins.", "at_the_fermi_level_per_ev_and_atom": 0.59}, "run_times": ["r²SCAN ground state and Kubo–Greenwood sums in our DFT code (100 atoms): 190 s on 16 vCPUs (AMD EPYC)."]}